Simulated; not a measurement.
{"formula": "Sr4CaFe2O6S2", "space_group": "P-4m2", "property": "Bader charges", "method": {"name": "r²SCAN, with Bader's analysis of the density", "program": "our DFT code", "known_error": "In our tests on over 100 crystals, our DFT code's and VASP's mean charges of an element differed by 0.01 e in the median, and by about 0.3 e at most, in perchlorates, where our DFT code's match a calculation with all the electrons."}, "notes": ["A Bader charge is not an oxidation state: in a salt it's usually smaller, and in an alloy it also counts how the atoms share the space.", "Our own script averages the atoms' charges, and gives any maximum of the density on a bond between two like atoms of a non-metal or metalloid to those atoms.", "The remaining notes are on the crystal's structure and ground state.", "r²SCAN can choose the wrong magnetic order, or give one to a crystal that really has none."], "caution": "The crystal's structure or ground state is in some doubt; see the notes after the results.", "values": {"mean_charges_e": {"Sr": 1.58, "Ca": 1.47, "Fe": 1.71, "O": -1.36, "S": -1.51}, "mean_basin_volumes_Å3": {"Sr": 16.8, "Ca": 15.3, "Fe": 8.4, "O": 14.0, "S": 35.7}}, "structure": {"cell": {"a": 3.898, "c": 16.733}, "sites": [["Sr", "2g", 0, 0.5, 0.2047], ["Sr", "2g", 0, 0.5, 0.4173], ["Ca", "1a", 0, 0, 0], ["Fe", "2g", 0, 0.5, 0.6775], ["O", "2e", 0, 0, 0.3021], ["O", "2f", 0.5, 0.5, 0.3023], ["O", "2g", 0, 0.5, 0.5643], ["S", "2g", 0, 0.5, 0.8877]], "relaxed_in": "r²SCAN", "starting_structure": "a calculated one from the Alexandria database"}, "ground_state": {"method": "r²SCAN", "program": "our DFT code", "energy_above_hull_meV_per_atom": 61, "magnetic_order": "antiferromagnetic"}, "notes_on_the_results": {"notes": ["The remaining notes are on the crystal's structure and ground state.", "Without a U, the gap in r²SCAN of a compound with moments on an open d shell can be several times too narrow."]}, "run_times": {"this_property": ["Our DFT code, r²SCAN single point with Bader charges (30 atoms, 100 k-points, spin-polarised): 1.7 min on 16 vCPUs (AMD EPYC)."]}}